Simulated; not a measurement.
{"formula": "Ba2RhNbO6", "space_group": "Fm-3m", "property": "phonon spectrum", "method": {"name": "harmonic phonons by finite displacements in r²SCAN", "program": "The DFT code for the forces and phonopy 4.13 for the interpolation, with our own scripts for the force constants and sums", "known_error": "In our tests of r²SCAN on insulators without moments, the highest optical frequency at Γ, without any longitudinal shift, was typically 1.3% from the measured one (91 crystals) and the entropy at 298 K 1.2% (62), with nine in ten within about 6 and 4%, but one soft polar mode was 30% too low."}, "notes": ["The force constants are from frozen waves at 6 distinct wavevectors, on a superlattice that is at least 16 Å across.", "The LO–TO splitting is from Born charges and ε∞ found by perturbation theory with r²SCAN.", "The sums over the modes are given whether or not the crystal survives to each temperature, and leave out anharmonicity and thermal expansion.", "An instability between the calculated wavevectors could be missed, as could a weak one to a uniform strain.", "The Debye temperature is that of a Debye spectrum with the same mean frequency, and can lie far from the usual one, which rests on the sound waves.", "The dispersion's lines are in the reciprocal axes of the conventional cell, and run from Γ up to the wave that doubles the primitive cell. A point with * is interpolated, which is least sure for the lowest branches, and can make a real mode imaginary. At ζ = 0 the longitudinal modes have their shift for that direction.", "The remaining notes are on the crystal's structure and ground state.", "In our tests on compounds of Rh, Ir, Pd, Pt or Au with oxygen or a halogen, the gap in r²SCAN was typically 30 to 50% narrower than HSE06's, which may itself be too wide."], "caution": "The crystal's structure or ground state is in some doubt; see the notes after the results.", "values": {"has_imaginary_modes": false, "highest_frequency_cm-1": 774, "optical_frequencies_at_gamma_cm-1": [125, 125, 125, 142, 142, 142, 155, 155, 155, 292, 292, 292, 311, 311, 311, 345, 345, 345, 389, 389, 389, 501, 501, 501, 652, 652, 774], "frequencies_at_zone_boundary_cm-1": {"L": [90, 90, 101, 106, 106, 125, 184, 184, 196, 196, 223, 232, 245, 254, 303, 303, 312, 312, 344, 344, 391, 391, 429, 435, 579, 579, 622, 622, 727, 759], "X": [99, 99, 99, 100, 100, 155, 157, 157, 174, 200, 229, 252, 252, 262, 262, 333, 343, 343, 344, 344, 361, 361, 429, 439, 500, 500, 501, 652, 713, 766]}, "dispersion_cm-1": {"(ζ, 0, 0)": {"ζ = 0": [0, 0, 0, 125, 125, 125, 142, 142, 155, 155, 155, 156, 292, 292, 300, 311, 311, 311, 345, 345, 389, 389, 389, 411, 501, 501, 652, 652, 702, 774], "ζ = 1/2": [67, 67, 112, 114, 114, 118, 145, 145, 165, 191, 208, 208, 255, 291, 291, 309, 309, 323, 341, 341, 387, 387, 410, 433, 500, 500, 611, 652, 716, 768], "ζ = 1": [99, 99, 99, 100, 100, 155, 157, 157, 174, 200, 229, 252, 252, 262, 262, 333, 343, 343, 344, 344, 361, 361, 429, 439, 500, 500, 501, 652, 713, 766]}, "(ζ, ζ, 0)": {"ζ = 0": [0, 0, 0, 125, 125, 125, 142, 142, 155, 155, 155, 156, 292, 292, 300, 311, 311, 311, 345, 345, 389, 389, 389, 411, 501, 501, 652, 652, 702, 774], "ζ = 1/2": [82, 85, 102, 110, 113, 130, 155, 185, 201, 202, 205, 219, 244, 274, 299, 301, 306, 333, 335, 359, 382, 387, 424, 437, 499, 579, 622, 628, 721, 763], "ζ = 1": [99, 99, 99, 100, 100, 155, 157, 157, 174, 200, 229, 252, 252, 262, 262, 333, 343, 343, 344, 344, 361, 361, 429, 439, 500, 500, 501, 652, 713, 766]}, "(ζ, ζ, ζ)": {"ζ = 0": [0, 0, 0, 125, 125, 125, 142, 142, 155, 155, 155, 156, 292, 292, 300, 311, 311, 311, 345, 345, 389, 389, 389, 411, 501, 501, 652, 652, 702, 774], "ζ = 1/4*": [62, 62, 104, 113, 118, 118, 159, 159, 164, 184, 184, 189, 282, 290, 290, 295, 316, 316, 346, 346, 390, 390, 406, 428, 528, 528, 644, 644, 696, 773], "ζ = 1/2": [90, 90, 101, 106, 106, 125, 184, 184, 196, 196, 223, 232, 245, 254, 303, 303, 312, 312, 344, 344, 391, 391, 429, 435, 579, 579, 622, 622, 727, 759]}}, "density_of_states": {"bin_width_cm-1": 40, "percent_of_modes": [0, 2, 15, 5, 10, 8, 6, 9, 11, 7, 6, 0, 3, 3, 2, 3, 2, 3, 1, 3]}, "mean_frequency_cm-1": 321, "mean_frequency_by_element_cm-1": {"Ba": 115, "Rh": 245, "Nb": 257, "O": 413}, "debye_temperature_of_the_mean_frequency_K": 615, "widest_gap_cm-1": 57, "branch_groups": [{"branches": 24, "range_cm-1": [0, 442], "kinetic_energy_percent": {"O": 51, "Ba": 25, "Nb": 12, "Rh": 12}}, {"branches": 4, "range_cm-1": [499, 652], "kinetic_energy_percent": {"O": 96}}, {"branches": 1, "range_cm-1": [695, 727], "kinetic_energy_percent": {"O": 94}}, {"branches": 1, "range_cm-1": [759, 774], "kinetic_energy_percent": {"O": 99}}], "zero_point_energy_meV_per_atom": 59.7, "vibrational_free_energy_meV_per_atom": {"50 K": 59, "100 K": 58, "200 K": 47, "298 K": 29, "600 K": -64, "1000 K": -245}, "vibrational_entropy_J_per_K_mol_atoms": {"50 K": 1.4, "100 K": 5.4, "200 K": 14.2, "298 K": 21.5, "600 K": 36.9, "1000 K": 49.2}, "isochoric_heat_capacity_J_per_K_mol_atoms": {"50 K": 3.3, "100 K": 9.0, "200 K": 16.4, "298 K": 20.0, "600 K": 23.4, "1000 K": 24.4}, "isochoric_specific_heat_at_298_K_J_per_g_K": 0.353, "mean_on_site_force_constant_N_per_m": {"Ba": 120, "Rh": 425, "Nb": 438, "O": 189}, "rms_displacement_along_one_axis_at_298_K_Å": {"Ba": 0.072, "Rh": 0.048, "Nb": 0.053, "O": 0.076}, "rms_displacement_along_one_axis_at_0_K_Å": {"Ba": 0.034, "Rh": 0.028, "Nb": 0.03, "O": 0.056}}, "structure": {"cell": {"a": 8.098}, "sites": [["Ba", "8c", 0.25, 0.25, 0.25], ["Rh", "4a", 0, 0, 0], ["Nb", "4b", 0.5, 0.5, 0.5], ["O", "24e", 0.254, 0, 0]], "relaxed_in": "r²SCAN", "starting_structure": "a calculated one from the Alexandria database"}, "ground_state": {"method": "r²SCAN", "program": "dft", "energy_above_hull_meV_per_atom": 12, "magnetic_order": "none"}, "notes_on_the_results": {"notes": ["The optical frequencies at Γ are without the shift of the longitudinal modes, which takes none above the highest.", "The zone's boundary is listed only where a wave doubles the cell. The softest mode there has 84% of its kinetic energy on Ba and 12% on Nb, and moves the atoms mostly across the wavevector. Ba moves furthest.", "The remaining notes are on the crystal's structure and ground state.", "The crystal lies 12 meV per atom above another structure of this formula, one built by analogy with a form of Ba₂CrNbO₆, in space group P6_3/mmc."]}, "run_times": {"this_property": ["r²SCAN single point (10 atoms, 256 k-points): 7 s on 4 vCPUs (AMD EPYC).", "r²SCAN single point, 24 runs: from 9 s (10 atoms, 256 k-points) to 65 s (40 atoms, 64 k-points) on 16 vCPUs (AMD EPYC), summing to 13 min.", "r²SCAN DFPT permittivity and Born charges with their ground state (10 atoms, 6×6×6 k-mesh, further k-points of its own for the field's response): 12 s on 16 vCPUs (AMD EPYC).", "phonopy, phonon spectrum and thermal properties from given force constants (10 atoms): 2 s on 4 vCPUs (Intel Xeon).", "phonopy, phonon density of states from given force constants (10 atoms): 2 s on 4 vCPUs (Intel Xeon).", "phonopy, phonon dispersion from given force constants (10 atoms): 2 s on 4 vCPUs (Intel Xeon).", "Together these used 3.6 vCPU-hours."]}}